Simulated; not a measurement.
{"formula": "YbCr4Al8", "space_group": "I4/mmm", "property": "magnetic ordering temperature, exchange couplings and magnons", "method": {"name": "r²SCAN linear response, with a classical Monte Carlo", "program": "The DFT code and UppASD 6.0.2"}, "notes": ["The spins are turned slightly, with all the electrons free to relax, and the energy is mapped on E = −Σ J e·e over pairs of unit vectors, so a positive J favours parallel spins.", "The Curie–Weiss temperature is much rougher than an ordering temperature, and can have the wrong sign where couplings compete.", "A coupling's neighbours are the number of such pairs that an atom of its first site has, on average.", "The values leave out spin–orbit coupling.", "The remaining notes are on the crystal's structure and ground state.", "r²SCAN binds trivalent Yb too weakly, by about 0.6 eV for each Yb atom beyond its usual error, and divalent YbCl₂ by 0.4, in our tests against measurement. It also puts Yb's filled 4f levels too high, which narrows the gap of a compound of divalent Yb or closes it. r²SCAN puts the magnetic metals Cr, Fe and Co too low in energy beside many of their compounds, so one that has been made can seem unstable, most of all where that element is among its competing phases.", "r²SCAN can give a metal moments that are too large, or that the real one lacks, and can choose the wrong order."], "caution": "Some of these results are doubtful; see the notes after them.", "values": {"neel_temperature_K": 1620, "mean_field_temperature_K": 2430, "curie_weiss_temperature_K": -1310, "model_keeps_the_order": true, "magnon_bandwidth_meV": 423, "fastest_magnon_speed_km_per_s": 100, "mean_spins_with_what_they_induce_μB": {"Cr": 3.41}, "chief_couplings": [{"pair": "Cr–Cr", "distance_Å": 2.6, "neighbours": 2, "spins": "opposed", "J_meV": -191.5}, {"pair": "Cr–Cr", "distance_Å": 4.51, "neighbours": 4, "spins": "parallel", "J_meV": 33.4}, {"pair": "Cr–Cr", "distance_Å": 5.21, "neighbours": 4, "spins": "opposed", "J_meV": -19.0}, {"pair": "Cr–Cr", "distance_Å": 5.21, "neighbours": 6, "spins": "67% opposed", "J_meV": -7.7}, {"pair": "Cr–Cr", "distance_Å": 6.37, "neighbours": 2, "spins": "parallel", "J_meV": 11.0}, {"pair": "Cr–Cr", "distance_Å": 6.37, "neighbours": 2, "spins": "parallel", "J_meV": 7.4}, {"pair": "Cr–Cr", "distance_Å": 6.89, "neighbours": 16, "spins": "half opposed", "J_meV": {"from": -7.8, "to": 4.1}}, {"pair": "Cr–Cr", "distance_Å": 10.41, "neighbours": 8, "spins": "opposed", "J_meV": 4.6}, {"pair": "Cr–Cr", "distance_Å": 10.41, "neighbours": 18, "spins": "44% opposed", "J_meV": 0.2}]}, "structure": {"cell": {"a": 9.015, "c": 5.206}, "sites": [["Yb", "2a", 0, 0, 0], ["Cr", "8f", 0.25, 0.25, 0.25], ["Al", "8i", 0.3467, 0, 0], ["Al", "8j", 0.2749, 0.5, 0]], "relaxed_in": "r²SCAN", "starting_structure": "a calculated one from the Materials Project"}, "ground_state": {"method": "r²SCAN", "program": "dft", "energy_above_hull_meV_per_atom": 5, "magnetic_order": "antiferromagnetic"}, "notes_on_the_results": {"notes": ["In this calculation it is a metal.", "All of one atom's couplings add up to: Cr +628 meV. In such a sum each counts as positive where it favours this order. The model fades them out between 12 and 24 Å, and each sum is of the faded ones, though the chief couplings are given whole. In the model, parallel spins lie 484 meV per spin above this order, with the structure held.", "In the model this order is stable against every small turn, so no spiral, canting or other order lies lower.", "The magnons are from linear spin-wave theory without anisotropy. The higher magnons would be broadened by the electrons' spin flips.", "The response is on a k-mesh of 250 points, with a smearing of 0.1 eV.", "A metal's distant couplings converge slowly. In our test on 142 metals of up to 16 atoms, by the force theorem, a k-mesh 1.5 times as fine, with the couplings faded out by 36 Å, changed the mean-field temperature by a median 1%. It changed those stiffnesses and magnon speeds that we would give as values by a median 3%, and one in ten by over 14%, and it reversed the order's stability against small turns in 9 of the metals."]}, "run_times": {"this_property": ["r²SCAN single point (26 atoms, 45 k-points, spin-polarised, light settings): 39 s on 4 vCPUs (AMD EPYC).", "r²SCAN single point with exchange couplings (26 atoms, 250 k-points, spin-polarised): 35 min on 16 vCPUs (Intel Xeon).", "UppASD, classical Heisenberg Monte Carlo temperature scan with the model's ground state and spin waves (8 spins and 4,424 couplings per cell, supercells of some thousands of spins): 5.1 min on 4 vCPUs (AMD EPYC).", "Together these used 9.7 vCPU-hours."]}}